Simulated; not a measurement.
{"formula": "CoPd2Te2", "space_group": "Ibam", "property": "vacancy", "of": {"defect": "Co vacancy", "charge": 0}, "method": {"name": "r²SCAN supercell, relaxed in a fixed cell", "program": "dft", "known_error": "In 25 pure metals the vacancy's energy was 0.3 eV from the measured one on average and up to 1.1 eV off; no alloy or metallic compound was checked, and of magnetic compounds only two oxides, whose O vacancies were 0.3 and 0.9 eV too high."}, "notes": ["The values leave out spin–orbit coupling.", "The remaining notes are on the crystal's structure and ground state.", "r²SCAN puts the magnetic metals Cr, Fe and Co too low in energy beside many of their compounds, so this crystal's energy above the hull may be too high."], "caution": "The crystal's structure or ground state is in some doubt; see the notes after the results.", "values": {"formation_energy_with_its_atom_put_in_its_element_eV": null, "element_as": null, "change_of_net_moment_muB": null}, "structure": {"cell": {"a": 6.307, "b": 11.152, "c": 5.219}, "sites": [["Co", "4a", 0, 0, 0.25], ["Pd", "8j", 0.1319, 0.3935, 0], ["Te", "8j", 0.2163, 0.1422, 0]], "relaxed_in": "r²SCAN", "starting_structure": "a calculated one from the Materials Project"}, "ground_state": {"method": "r²SCAN", "program": "dft", "energy_above_hull_meV_per_atom": 72, "magnetic_order": "antiferromagnetic", "kind_of_order_is_decided_in_this_method": false}, "notes_on_the_results": {"notes": ["Its energy isn't settled. It changes the moments of atoms over 5.2 Å away by up to 0.8 μB, so the supercell has left the crystal's magnetic state. In a supercell of 60 atoms that repeats every 10.4 Å, the calculation gave 0.24 eV for the vacancy, against ferromagnetic fcc Co (space group Fm-3m, lower in r²SCAN than its usual form). The cell's net moment changed by 0.08 μB. A lone vacancy's energy in this crystal may be very different, so nothing here counts as a value. A learned potential (PET-OMat) gave DFT its first guess.", "The remaining notes are on the crystal's structure and ground state.", "The magnetic order is undecided, since the lowest states are too close to rank with confidence. DFT often gives a metal weak moments that the real one lacks, so this one's may not be real."]}, "run_times": {"this_property": ["The learned potential PET-OMat, relaxations of a supercell with a vacancy (59 atoms, 1 defect position): 30 s on 16 vCPUs (AMD EPYC).", "r²SCAN relaxation in a fixed cell, 2 runs (18 k-points, spin-polarised, 4 steps): 3.8 min (60 atoms) and 4.7 min (59 atoms) on 16 vCPUs (AMD EPYC).", "r²SCAN single point, 4 runs (spin-polarised): from 23 s (20 atoms, 54 k-points) to 28 min (59 atoms, 150 k-points) on 16 vCPUs (AMD EPYC), summing to 38 min.", "Together these used 13 vCPU-hours.", "Its runs, timed or not, include those on the perfect crystal, but not any shared ones behind its element's energy."]}}